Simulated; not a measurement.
{"formula": "Ag2ReCl6", "space_group": "R-3", "property": "altermagnetism and spin splitting", "method": {"name": "r²SCAN+rVV10", "program": "dft", "known_error": "Its classing of a given order agreed with a second analysis for all 137 antiferromagnets in our tests, so it is as sure as the calculated order and structure."}, "notes": ["These values belong to the calculated collinear order, which may well not be the real one, and another order would have others.", "The values leave out spin–orbit coupling.", "The remaining notes are on the crystal's structure and ground state.", "Without a U, the gap in r²SCAN+rVV10 of a compound with moments on an open d shell can be several times too narrow.", "With spin–orbit coupling a gap in r²SCAN+rVV10 is usually too narrow, so it needn't be nearer the real one than the gap without.", "The magnetic orders were compared without spin–orbit coupling, which is strong on Re, and can change which is lowest.", "r²SCAN+rVV10 can choose the wrong magnetic order, or give one to a crystal that really has none."], "caution": "The crystal's structure or ground state is in some doubt; see the notes after the results.", "structure": {"cell": {"a": 6.497, "c": 16.615}, "sites": [["Ag", "6c", 0, 0, 0.2372], ["Re", "3a", 0, 0, 0], ["Cl", "18f", 0.0142, 0.399, 0.7485]], "relaxed_in": "r²SCAN+rVV10", "starting_structure": "a measured one from the Crystallography Open Database"}, "values": {"is_altermagnet": false, "largest_spin_moment_within_a_sphere_μB": 1.77}, "ground_state": {"method": "r²SCAN+rVV10", "program": "dft", "energy_above_hull_meV_per_atom": 0, "magnetic_order": "antiferromagnetic"}, "notes_on_the_results": {"notes": ["In the calculated order, spins are opposed in 2/3 of the Re–Re pairs at 6.50 Å and in 2/3 at 6.69 Å. The real crystal's pattern can be another.", "It isn't an altermagnet, since a translation takes one spin's atoms to the other's, which makes the two spins' bands the same at every k-point. None of the orders that were searched is one.", "The remaining notes are on the crystal's structure and ground state.", "The crystal's relaxation moved far from the starting structure.", "In its magnetic order, a distortion strains the crystal by up to 0.4% and shifts atoms by up to 0.02 Å, which is averaged out in the structure that is given."]}}